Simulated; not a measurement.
{"formula": "Ni2PtCu2Ga2", "space_group": "C2/m", "property": "optical response and colour of a metal", "method": {"name": "r²SCAN", "program": "dft", "known_error": "In our tests on 21 metals, its reflectance near 633 nm missed the measured one by 4 percentage points in the median, but by 19 to 28 in copper, TiN and AuAl₂, and in an earlier test by 38 in VN."}, "notes": ["The spectrum is that of independent particles, without local fields or spin–orbit coupling. The free electrons' damping isn't calculated, but taken as 0.1 eV. The transitions between bands are smeared by 0.1 eV, and their lifetimes, which would smooth peaks and dips, are left out.", "A reflectance is a flat surface's at normal incidence, and the colour is that of its mirror reflection in daylight. They and ε are means over polarisations. The film is free-standing and has that mean ε, and the sunlight is AM1.5G. The sphere is far smaller than the wavelength, and a value for a range is a mean over photon energy.", "r²SCAN puts the filled d bands of Cu too high, so any transitions from them begin too low, in a true metal by some tenths of an eV.", "The lowest plasmon is taken as the first energy at which ε₁ rises through zero with an ε₂ under 2, or under 5 if that zero is sharp. The strongest peak of energy loss can lie far higher. Over 8 eV ε₁ often grazes zero, so the plasmon can be many eV wide, and another zero could have counted. Its energy hasn't been tested against measurement."], "structure": {"cell": {"a": 7.997, "b": 3.636, "c": 6.074, "beta": 97.61}, "sites": [["Ni", "4i", 0.1396, 0, 0.4339], ["Pt", "2a", 0, 0, 0], ["Cu", "4i", 0.4278, 0, 0.3034], ["Ga", "4i", 0.2852, 0, 0.8127]], "relaxed_in": "r²SCAN", "starting_structure": "a calculated one from the Alexandria database"}, "values": {"unscreened_plasma_energy_of_free_electrons_eV": 5.65, "least_unscreened_plasma_energy_over_polarisations_eV": 4.78, "polarisation_of_plasmon_and_onset": "in the direction in which the crystal conducts best", "lowest_plasmon_eV": 16.49, "interband_onset_eV": null, "reflectance_percent": {"450 nm": 52, "550 nm": 58, "633 nm": 60, "650 nm": 60}, "permittivity_at_633_nm": {"ε1": -5.5, "ε2": 20}, "interband_ε2": {"0.5 eV": 61, "0.75 eV": 37, "1 eV": 29, "1.25 eV": 24, "1.5 eV": 22, "2 eV": 19, "3 eV": 11, "5 eV": 8.4}, "plasmonic_quality_−ε1/ε2_at_633_nm": 0.27, "colour_CIELAB": {"L*": 81, "a*": -1, "b*": 5, "C*": 5}, "sunlight_absorbed_by_an_opaque_piece_percent": 36, "daylight_through_a_10_nm_film_percent": 25, "width_of_hyperbolic_range_eV": 0.0, "absorption_of_a_small_sphere_in_water_um2_per_um3": {"400 to 700 nm": 19, "700 to 1350 nm": 5.2}, "mean_interband_ε2_from_800_to_2500_nm": 32}, "ground_state": {"method": "r²SCAN", "program": "dft", "energy_above_hull_meV_per_atom": 75, "magnetic_order": "none"}, "notes_on_the_results": {"notes": ["The free electrons' plasma energy is 5.65 eV (6.3 nearly perpendicular to the bc plane, 5.7 along b and 4.8 at 4° from c). The plasmon is given for light polarised in the direction in which the crystal conducts best. That polarisation's ε₁ first rises through zero at 4.63 eV, but with an ε₂ of 8.3 that is too damped to count as a plasmon. The lowest zero that is sharp, or has little loss, is the plasmon at 16.49 eV.", "For light polarised in the direction in which the crystal conducts best, the ε₂ of the transitions between bands is already over 1 at 0.3 eV, the lowest energy that is looked at, so no onset is given. A clear window, in which it stays under 1 just above the plasmon, is looked for only where the plasmon lies under 5 eV.", "The absorption of a small sphere of it in water has no strong, clear peak between 0.5 and 5 eV, but rises to 53 μm² per μm³ by 5 eV. The sphere's plasmon needs ε₁ near −3.5 and a small ε₂.", "From 4.93 eV to 6.02 eV, ε₁ is negative for one polarisation and positive for another, and that is the widest of several such stretches. But to count as hyperbolic it has to be larger in size than ε₂ in both, and no such range is 0.05 eV wide. Within that stretch it comes nearest at 5.36 eV, where ε is −1.0 + 8.1i at 18° from a and 1.0 + 8.2i at 10° from c."]}, "run_times": {"this_property": ["r²SCAN single point with independent-particle optics (7 atoms, 720 k-points, 180-point k-mesh for the optics, 105 bands, k·p interpolation between the k-points): 1.8 min on 4 vCPUs (AMD EPYC)."]}}